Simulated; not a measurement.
{"formula": "Cu2ZnGeTeS3", "space_group": "Cm", "property": "phonon spectrum", "method": {"name": "harmonic phonons by finite displacements in r²SCAN", "program": "The DFT code for the forces and phonopy 4.13 for the dynamical matrices, with our own scripts for the force constants, their interpolation and the sums", "known_error": "In our tests of r²SCAN on insulators without moments, the highest optical frequency at Γ, without any longitudinal shift, was typically 1.3% from the measured one (91 crystals) and the entropy at 298 K 1.2% (62), with nine in ten within about 6 and 4%, but one soft polar mode was 30% too low. Those tests had phonopy's usual interpolation, and not this one, which hasn't been tested against measurement. It's least sure for the softest sound waves, which it can make too stiff or too soft, and so for the displacements, above all in layers, chains or molecules."}, "notes": ["The force constants are from frozen waves at 6 distinct wavevectors, on a superlattice that is at least 10 Å across.", "The LO–TO splitting is from Born charges and ε∞ found by perturbation theory with r²SCAN.", "The optical frequencies at Γ are without the shift of the longitudinal modes.", "The sums over the modes are given whether or not the crystal survives to each temperature, and leave out anharmonicity and thermal expansion.", "An instability between the calculated wavevectors could be missed, as could a weak one to a uniform strain.", "The Debye temperature is that of a Debye spectrum with the same mean frequency, and can lie far from the usual one, which rests on the sound waves.", "Wavevectors q are in the reciprocal axes of the conventional cell.", "The values leave out spin–orbit coupling.", "The remaining notes are on the crystal's structure and ground state.", "r²SCAN puts Cu's and Ag's filled d levels too high, so such a compound's gap is typically 0.6 to 1.1 eV too narrow, and can close."], "values": {"has_imaginary_modes": false, "highest_frequency_cm-1": 364, "optical_frequencies_at_gamma_cm-1": [72, 73, 85, 95, 103, 109, 145, 163, 171, 172, 186, 228, 254, 255, 269, 288, 299, 299, 319, 322, 351], "highest_longitudinal_frequency_at_gamma_cm-1": 364, "frequencies_at_zone_boundary_cm-1": {"q = (1, 0, 0)": [50, 59, 65, 65, 69, 72, 90, 91, 139, 145, 154, 166, 171, 186, 234, 253, 260, 274, 285, 293, 306, 322, 331, 356], "q = (1, 0, 1/2)": [54, 54, 60, 64, 71, 78, 96, 98, 141, 143, 159, 164, 173, 185, 225, 253, 253, 280, 285, 288, 306, 321, 325, 357], "q = (0, 0, 1/2)": [55, 58, 71, 72, 76, 78, 90, 96, 120, 129, 164, 165, 178, 184, 225, 261, 262, 268, 287, 292, 296, 326, 329, 363], "q = (1/2, 1/2, 1/2)": [58, 64, 67, 77, 87, 93, 98, 108, 131, 139, 143, 163, 171, 184, 225, 259, 266, 277, 281, 288, 298, 316, 341, 356], "q = (1/2, 1/2, 0)": [59, 66, 71, 76, 85, 92, 103, 105, 127, 136, 150, 162, 172, 186, 220, 258, 264, 279, 284, 289, 295, 318, 345, 351]}, "dispersion_cm-1": {"(ζ, 0, 0)": {"ζ = 0": [0, 0, 0, 72, 73, 85, 95, 103, 109, 146, 163, 171, 172, 188, 228, 255, 260, 269, 288, 299, 305, 322, 330, 351], "ζ = 1/4*": [29, 33, 63, 73, 77, 82, 93, 104, 106, 145, 163, 168, 172, 188, 225, 257, 266, 267, 289, 294, 299, 323, 333, 352], "ζ = 1/2*": [45, 54, 72, 76, 78, 89, 98, 100, 117, 144, 161, 161, 173, 187, 221, 259, 265, 278, 283, 288, 296, 324, 335, 353], "ζ = 3/4*": [50, 61, 70, 72, 75, 79, 89, 92, 137, 143, 157, 163, 172, 186, 227, 255, 263, 275, 284, 292, 302, 323, 333, 355], "ζ = 1": [50, 59, 65, 65, 69, 72, 90, 91, 139, 145, 154, 166, 171, 186, 234, 253, 260, 274, 285, 293, 306, 322, 331, 356]}, "(0, ζ, 0)": {"ζ = 0": [0, 0, 0, 72, 73, 85, 95, 103, 110, 145, 165, 171, 172, 186, 228, 254, 262, 281, 288, 299, 299, 319, 342, 351], "ζ = 1/4*": [23, 32, 48, 72, 80, 84, 94, 98, 112, 145, 160, 170, 173, 185, 229, 255, 263, 272, 294, 297, 301, 316, 345, 350], "ζ = 1/2*": [42, 59, 67, 71, 78, 88, 92, 105, 111, 144, 152, 169, 173, 185, 231, 258, 259, 268, 292, 297, 302, 315, 344, 352], "ζ = 3/4*": [55, 58, 65, 70, 77, 81, 85, 94, 134, 142, 150, 168, 172, 185, 233, 255, 259, 271, 287, 295, 304, 319, 337, 355], "ζ = 1": [50, 59, 65, 65, 69, 72, 90, 91, 139, 145, 154, 166, 171, 186, 234, 253, 260, 274, 285, 293, 306, 322, 331, 356]}, "(0, 0, ζ)": {"ζ = 0": [0, 0, 0, 72, 73, 85, 95, 103, 109, 146, 163, 171, 172, 186, 228, 254, 255, 269, 290, 299, 303, 322, 323, 359], "ζ = 1/8*": [21, 22, 34, 72, 73, 83, 94, 102, 107, 146, 164, 171, 172, 185, 227, 256, 256, 269, 290, 299, 301, 323, 324, 360], "ζ = 1/4*": [38, 40, 63, 72, 74, 80, 90, 99, 103, 145, 164, 169, 174, 184, 226, 258, 259, 268, 289, 296, 298, 324, 326, 361], "ζ = 3/8*": [50, 54, 69, 71, 77, 81, 91, 98, 104, 139, 164, 166, 177, 184, 225, 260, 261, 268, 287, 293, 297, 326, 328, 362], "ζ = 1/2": [55, 58, 71, 72, 76, 78, 90, 96, 120, 129, 164, 165, 178, 184, 225, 261, 262, 268, 287, 292, 296, 326, 329, 363]}}, "density_of_states": {"bin_width_cm-1": 20, "percent_of_modes": [0, 1, 6, 12, 12, 4, 3, 7, 9, 4, 0, 4, 5, 8, 11, 4, 4, 5, 0]}, "mean_frequency_cm-1": 186, "mean_frequency_by_element_cm-1": {"Cu": 119, "Zn": 138, "Ge": 193, "Te": 126, "S": 264}, "debye_temperature_of_the_mean_frequency_K": 356, "widest_gap_cm-1": 30, "branch_groups": [{"branches": 14, "range_cm-1": [0, 190], "kinetic_energy_percent": {"Cu": 40, "Te": 19, "Zn": 19, "Ge": 12, "S": 10}}, {"branches": 1, "range_cm-1": [220, 234], "kinetic_energy_percent": {"Ge": 49, "Te": 28, "S": 18}}, {"branches": 6, "range_cm-1": [253, 306], "kinetic_energy_percent": {"S": 86}}, {"branches": 3, "range_cm-1": [315, 364], "kinetic_energy_percent": {"S": 75, "Ge": 24}}], "zero_point_energy_meV_per_atom": 34.5, "vibrational_free_energy_meV_per_atom": {"50 K": 34, "100 K": 30, "200 K": 11, "298 K": -18, "600 K": -150, "1000 K": -384}, "vibrational_entropy_J_per_K_mol_atoms": {"50 K": 4.0, "100 K": 11.5, "200 K": 24.1, "298 K": 32.9, "600 K": 49.6, "1000 K": 62.2}, "isochoric_heat_capacity_J_per_K_mol_atoms": {"50 K": 7.3, "100 K": 14.6, "200 K": 21.0, "298 K": 23.0, "600 K": 24.4, "1000 K": 24.8}, "isochoric_specific_heat_at_298_K_J_per_g_K": 0.376, "mean_on_site_force_constant_N_per_m": {"Cu": 65, "Zn": 91, "Ge": 200, "Te": 149, "S": 143}, "rms_displacement_along_one_axis_at_298_K_Å": {"Cu": 0.122, "Zn": 0.11, "Ge": 0.087, "Te": 0.093, "S": 0.093}, "rms_displacement_along_one_axis_at_0_K_Å": {"Cu": 0.052, "Zn": 0.049, "Ge": 0.041, "Te": 0.038, "S": 0.05}, "rms_displacement_by_axis_at_298_K_Å": {"Cu": {"a": 0.12, "b": 0.127, "c": 0.118}, "Zn": {"a": 0.106, "b": 0.111, "c": 0.11}, "Ge": {"a": 0.087, "b": 0.09, "c": 0.086}, "Te": {"a": 0.091, "b": 0.099, "c": 0.094}, "S": {"a": 0.093, "b": 0.094, "c": 0.092}}}, "structure": {"cell": {"a": 7.785, "b": 7.657, "c": 6.694, "beta": 124.89}, "sites": [["Cu", "4b", 0, 0.2198, 0], ["Zn", "2a", 0.4911, 0, 0.457], ["Ge", "2a", 0.9678, 0, 0.4671], ["Te", "2a", 0.3682, 0, 0.7469], ["S", "2a", 0.8589, 0, 0.7168], ["S", "4b", 0.3564, 0.2598, 0.2177]], "relaxed_in": "r²SCAN", "starting_structure": "a calculated one from the Open Quantum Materials Database"}, "ground_state": {"method": "r²SCAN", "program": "dft", "energy_above_hull_meV_per_atom": 52, "magnetic_order": "none"}, "notes_on_the_results": {"notes": ["For the interpolation, each force constant, apart from the dipoles' part, which is summed by Ewald's method, is shared among its pair's periodic images, with weights that fall as the seventh power of their distance, and the shares are then adjusted to meet Born and Huang's conditions of rotational invariance and zero stress. That leaves the modes at the superlattice's own wavevectors as they were calculated.", "The zone's boundary is listed only where a wave doubles the cell. The softest mode there has 49% of its kinetic energy on Cu and 42% on Te, and moves the atoms mostly along b.", "The dispersion's lines are in the reciprocal axes of the conventional cell, and run from Γ up to the wave that doubles the primitive cell. A point with * is interpolated, which is least sure for the lowest branches, and can make a real mode imaginary, or an imaginary one real. At ζ = 0 the longitudinal modes have their shift for that direction."]}, "run_times": {"this_property": ["r²SCAN single point (8 atoms, 360 k-points): 37 s on 4 vCPUs (AMD EPYC).", "r²SCAN single point, 120 runs: from 14 s (8 atoms, 360 k-points) to 42 s (16 atoms, 180 k-points) on 16 vCPUs (AMD EPYC), summing to 58 min.", "r²SCAN DFPT permittivity and Born charges with their ground state (8 atoms, 245 k-points, further k-points of its own for the field's response): 93 s on 16 vCPUs (AMD EPYC).", "phonopy, phonon spectrum and thermal properties from given force constants (8 atoms): 4 s on 4 vCPUs (AMD EPYC).", "phonopy, phonon spectrum and thermal properties from given force constants (8 atoms): 17 s on 1 vCPU (Intel Xeon).", "phonopy, phonon density of states from given force constants (8 atoms): 7 s on 1 vCPU (Intel Xeon).", "phonopy, phonon dispersion from given force constants (8 atoms): 1 s on 1 vCPU (Intel Xeon).", "Together these used 16 vCPU-hours."]}}